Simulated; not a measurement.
{"title": "the dangling bond of (*Si)₂(*SiCl)Si• taking Cl from CCl₄, on Si(100)-(2×1), with one Cl on each dimer atom", "sort": "a dangling bond's halogenation", "process": "chemical etching, by neutral molecules or atoms in a vacuum, with no ions, light or solvent", "equation": "(*Si)₂(*SiCl)Si• + CCl₄(g) → (*Si)₂(*SiCl)SiCl + CCl₃(g)", "notation": "A star marks an atom that is bound to the rest of the solid, a dot a dangling bond, and (g) one molecule or atom in the gas.", "surface": "Si(100)-(2×1), with one Cl on each dimer atom. On the reacting Si atom, Cl was taken off, which leaves a dangling bond.", "molecules": ["CCl₄, carbon tetrachloride"], "series": [{"series": "A dangling bond takes a halogen from a molecule (the surface: Si(100)-(2×1), with one Cl on each dimer atom; the site: 1; the atom's end groups: none; the atom's bonds to the solid: 3)", "what_changes": "the etchant", "here": "CCl₄"}, {"series": "A dangling bond takes a halogen from a molecule (the etchant: CCl₄; the atom's end groups: none; the atom's bonds to the solid: 3)", "what_changes": "the surface and its site", "here": "Si(100)-(2×1), with one Cl on each dimer atom; site 1; (*Si)₂(*SiCl)Si"}, {"series": "A dangling bond takes a halogen from a molecule (the etchant: CX₄; the surface: Si(100)-(2×1), with one X on each dimer atom; the site: 1; the atom's end groups: none; the atom's bonds to the solid: 3)", "what_changes": "the halogen X", "here": "Cl"}], "method": {"slab": "The slab was cut from the bulk crystal, with 7 atomic layers and an H-capped back. The lowest 2 layers and their H are held. For this record DFT relaxed all but the 32 held atoms of the slab's 79 (Si₅₆H₁₆Cl₇), in a periodic cell of 10.87 by 10.87 Å at 90° (1.18 nm²) that is 27.5 Å high. The cell's sides and the held atoms' places were set beforehand, with our DFT code, another plane-wave PAW code.", "dft": "Plane-wave PAW DFT in VASP 6.6.1, with a cutoff of 500 eV, a 2×2 mesh of k-points shifted from Γ by 0.5 and 0.5 of a step, Gaussian smearing of 0.01 eV and a dipole correction. Each gas is one molecule in a box, at the same cutoff. The PAW datasets are VASP's C_GW_new, Cl_h, H_GW and Si, whose projectors are applied in real space on slabs. Structures were converged on r²SCAN+rVV10's own forces, to 0.03 eV/Å unless a doubt says otherwise, by our optimiser, in which a learned potential only chooses the next point. Each energy is then a single point from a fresh start, with its total moment held at a whole number. Where a closed shell on a slab had orbitals that polarise easily, or a narrow gap, a start with opposed moments was tried too, and a triplet if that won, if the gap was narrow or, in r²SCAN+rVV10, if one atom had filled and empty levels close together. A molecule with a small gap was tried at other total moments. Other methods began from r²SCAN+rVV10's moments, and on a slab kept an open shell's total. The lowest state is given, and that search can miss a lower one. The values in HSE06-D3(BJ), rev-vdW-DF2 and RPBE are such single points on r²SCAN+rVV10's structures, and not those methods' own minima or saddles. RPBE has no dispersion term, so can put a state that dispersion binds, as it does a large adsorbed molecule, far too high. Short launches in RPBE start each run, seed its spins, and print the charges of r²SCAN+rVV10's orbitals, which they then hold still. Their energies and forces, of which VASP can warn, aren't used. HSE06's exact exchange is on VASP's coarser grid (PRECFOCK = Fast), which by an estimate puts about 1% of such cases off by 0.02 to 0.05 eV, or over 10% of a small value.", "search": "Paths were searched with the potential PET-MAD (PET-MAD-S 1.6, learned from r²SCAN without spin), with D3(BJ) added. From 1 choice of reacting atoms it relaxed 80 poses with the bonds half made, tried to climb from 8 of them to saddles, and drove the bonds from 10 other starts, and found 10 paths, repeats included. 2 of the lowest paths were then tried in DFT. The record gives one that runs downhill from the gas if there is one, and otherwise the lowest, preferring those without side reactions. A lower path, or another reaction altogether, may exist. Any barrier between the gas and the path's start wasn't searched for in DFT. Beside those counts, a second search from 28 new starts, with another learned potential, offered DFT two further paths. The path that is given came from it. The lowest product was also sought by a second search, from new starts.", "clusters": "A value “on a cluster” is the slab's in HSE06-D3(BJ), plus the named method's less HSE06-D3(BJ)'s on CH9Cl4Si4, which is cut from each structure around the reacting atoms, with H on its 9 cut bonds. A gas is its own cluster. Those runs are PySCF's, all-electron and scalar-relativistic (X2C), with density fitting and no counterpoise correction. The functionals are in x2c-TZVPPall with added diffuse functions, and the VV10 and rVV10 terms are evaluated on densities that were converged without them. Whatever the cluster leaves out, such as most of a molecule's binding by dispersion, stays the hybrid's. As a test of the cut, the change from r²SCAN+rVV10 to HSE06-D3(BJ) in the reaction energy differs by 0.04 eV between cluster and slab, or 3% of that value. In six steps of deposition, ωB97M-V's values on a cluster lay a mean 0.07 eV (6%) from its values on the whole slab in our DFT code, mostly binding more, and 0.19 eV (25%) for one adsorption.", "zero_point_terms": "They are harmonic, from the vibrations of 9 atoms at and around the reacting bonds, with all the others held. DFT's are from central differences of 0.03 Å, which soften the turning of an X–H, so that a free H₂'s or HF's reads up to about 200i cm⁻¹. "}, "known_errors": ["For five abstractions of H from silanes and germane by H or Br atoms in the gas, whose measured activation energies are 0.03 to 0.22 eV, r²SCAN+rVV10 and HSE06-D3(BJ) gave no barrier, and CCSD(T) on r²SCAN+rVV10's paths was 67% too low, so all missed our mark. These checks, and any counts of repeated searches, are from calculations in our DFT code, another code. The quickest 26 of 28 steps that were searched afresh in both codes had the same sort of outcome, though in one a search found only a part of the path. Their r²SCAN+rVV10 barriers and other energies differed by a mean 0.018 eV (under 2%), and by at most 0.05 eV but for two reaction energies (0.13 and 0.28 eV), whose searches probably found different products. The other 2 weren't compared.", "In a random 44 steps with a whole barrier, a harder search from another seed moved that by a mean 0.04 eV (3%), and lowered no highest saddle by over 0.05 eV, but in two it found only a barrier 0.3 or 0.5 eV (5 or 48%) higher. Of eight with a partial or stray path, it lowered one by 1.05 eV (75% of those barriers' mean). Of 11 with no barrier, it gave a saddle in one. ", "Energies are electronic ones, extrapolated to no smearing, with no zero-point, thermal or entropy terms and no spin–orbit coupling. They hold for this slab and coverage, and the slab's size wasn't varied for this case."], "doubts": ["Semilocal DFT spreads an unpaired electron too widely, which usually lowers a radical's barriers, and can remove them."], "reacting_bonds": {"mechanism_searched": "The reacting Si atom takes Cl from the molecule, whose rest leaves as a radical.", "site_and_mechanism": "directly", "bonds_to_form": ["Si49–Cl81"], "bonds_to_break": ["Cl81–C80"]}, "outcome": "No barrier was found along this path. DFT followed it downhill to the reacted state. It starts 0.26 eV below the reactants apart, with the gas's nearest atom 4.0 Å from one of the surface's. The step's largest rise is from the path's end to the products apart.", "values": [{"quantity": "barrier from the path's start to its end", "definition": "No saddle was found, in r²SCAN+rVV10. The other methods didn't test that.", "eV": {"r²SCAN+rVV10": 0.0}}, {"quantity": "largest rise", "definition": "Each method's own largest rise from one state to a later one, between the reactants and the products, among the states that it calculated. In r²SCAN+rVV10 it's from the path's end to the products apart.", "eV": {"r²SCAN+rVV10": 0.25, "HSE06-D3(BJ)": 0.27, "rev-vdW-DF2": 0.25, "RPBE": 0.0, "ωB97M-V on a cluster": 0.27}, "agreement": "The slab's 3 methods with dispersion span 0.02 eV, or 8% of r²SCAN+rVV10's value.", "zero_point_term_to_add_eV": {"r²SCAN+rVV10": -0.01}}, {"quantity": "reaction energy", "definition": "The energy of the products apart less that of the reactants apart. It's negative where the step releases energy. The surface after was relaxed from this path's end, and may not be in its lowest form.", "eV": {"r²SCAN+rVV10": -1.4, "HSE06-D3(BJ)": -1.36, "rev-vdW-DF2": -1.2, "RPBE": -1.14, "ωB97M-V on a cluster": -1.33}, "agreement": "The slab's 3 methods with dispersion agree on the sign, and span 0.20 eV, or 14% of r²SCAN+rVV10's value. RPBE, without dispersion, has the same sign as r²SCAN+rVV10.", "zero_point_term_to_add_eV": {"r²SCAN+rVV10": -0.01}}, {"quantity": "reaction energy before anything leaves", "definition": "The energy of the path's end less that of the reactants apart.", "eV": {"r²SCAN+rVV10": -1.65, "HSE06-D3(BJ)": -1.63, "rev-vdW-DF2": -1.45, "RPBE": -1.03, "ωB97M-V on a cluster": -1.6}, "agreement": "The slab's 3 methods with dispersion agree on the sign, and span 0.20 eV, or 12% of r²SCAN+rVV10's value. RPBE, without dispersion, has the same sign as r²SCAN+rVV10.", "zero_point_term_to_add_eV": {"r²SCAN+rVV10": 0.0}}, {"quantity": "desorption energy of what leaves", "definition": "The energy of the products apart less that of the path's end. It includes the surface's relaxation afterwards, and no barrier to it was searched for.", "eV": {"r²SCAN+rVV10": 0.25, "HSE06-D3(BJ)": 0.27, "rev-vdW-DF2": 0.25, "RPBE": -0.11, "ωB97M-V on a cluster": 0.27}, "agreement": "The slab's 3 methods with dispersion agree on the sign, and span 0.02 eV, or 8% of r²SCAN+rVV10's value. RPBE, without dispersion, has the opposite sign to r²SCAN+rVV10.", "zero_point_term_to_add_eV": {"r²SCAN+rVV10": -0.01}}], "notes": ["A separate search over sites and conformers found no product of this equation alone that lies more than 0.05 eV below this path's."], "states": {"about": "All of these are r²SCAN+rVV10's, unless a key names another method. An atom's number is its place in the cell, and a bonded neighbour is any atom within about 1.3 times the sum of the covalent radii, which at a saddle can be a mere contact. Energies count from the surface before the step, with any arriving gas far away. An atom's moment is that within its Voronoi cell. A slab's gap and edges are those of the whole thin slab at its k-points, surface states and underside included, so they aren't the material's own. Those points omit Γ, so they can overstate even the slab's gap, and serve only to compare states. Where a molecule has no bound empty level, its LUMO is a state of its box. The dipole is the whole cell's, and is positive where its positive end is on top. Bader's charges are left out where their basins were doubtful, and on a slab with covalent bonds between like atoms, where their signs can mislead. Hirshfeld's are on another scale, and are usually several times smaller. ", "in_order": [{"state": "the surface before the step", "is": "a minimum", "bonded_neighbours_Å": {"Si49": "Si48 2.34, Si41 2.34, Si52 2.40"}, "hirshfeld_charges_e": {"Si49": 0.04}, "moments_muB": {"cell": 1.0, "Si49": 0.67}, "gap_eV": {"r²SCAN+rVV10": 1.12, "HSE06-D3(BJ)": 1.48}, "band_edges_from_the_vacuum_eV": {"r²SCAN+rVV10": {"highest_filled": -6.07, "lowest_empty": -4.94}, "HSE06-D3(BJ)": {"highest_filled": -6.32, "lowest_empty": -4.84}}, "dipole_e_Å": -0.61}, {"state": "the arriving gas", "is": "a molecule of CCl₄", "lengths_Å": {"Cl81–C80": 1.77}, "bonded_neighbours_Å": {"C80": "Cl84 1.77, Cl83 1.77, Cl81 1.77, Cl82 1.77", "Cl81": "C80 1.77"}, "hirshfeld_charges_e": {"C80": 0.11, "Cl81": -0.03}, "homo_lumo_gap_eV": {"r²SCAN+rVV10": 5.34, "HSE06-D3(BJ)": 6.58}}, {"state": "the path's start", "is": "no minimum, but the point from which DFT's free relaxation began, as the potential's search placed it", "energy_eV": -0.26, "lengths_Å": {"Si49–Cl81": 4.0, "Cl81–C80": 1.78}}, {"state": "the path's end", "is": "a minimum", "energy_eV": -1.65, "lengths_Å": {"Si49–Cl81": 2.06, "Cl81–C80": 3.11}, "bonded_neighbours_Å": {"Si49": "Cl81 2.06, Si48 2.35, Si41 2.35, Si52 2.42", "C80": "Cl84 1.71, Cl82 1.71, Cl83 1.71", "Cl81": "Si49 2.06"}, "hirshfeld_charges_e": {"Si49": 0.1, "C80": 0.02, "Cl81": -0.09}, "moments_muB": {"cell": 1.0, "C80": 0.66, "Cl84": 0.11}, "gap_eV": {"r²SCAN+rVV10": 0.92, "HSE06-D3(BJ)": 1.59}, "dipole_e_Å": -0.61}, {"state": "the surface after the step", "is": "a minimum", "lengths_Å": {"Si49–Cl81": 2.06}, "bonded_neighbours_Å": {"Si49": "Cl81 2.06, Si48 2.35, Si41 2.35, Si52 2.42", "Cl81": "Si49 2.06"}, "hirshfeld_charges_e": {"Si49": 0.1, "Cl81": -0.09}, "gap_eV": {"r²SCAN+rVV10": 1.51, "HSE06-D3(BJ)": 1.96}, "band_edges_from_the_vacuum_eV": {"r²SCAN+rVV10": {"highest_filled": -6.21, "lowest_empty": -4.71}, "HSE06-D3(BJ)": {"highest_filled": -6.49, "lowest_empty": -4.54}}, "dipole_e_Å": -0.65}, {"state": "the leaving gas", "is": "a molecule of CCl₃", "bonded_neighbours_Å": {"C80": "Cl84 1.71, Cl83 1.71, Cl82 1.71"}, "hirshfeld_charges_e": {"C80": 0.02}, "moments_muB": {"molecule": 1.0, "C80": 0.68, "Cl82": 0.11, "Cl83": 0.11, "Cl84": 0.11}, "homo_lumo_gap_eV": {"r²SCAN+rVV10": 2.53, "HSE06-D3(BJ)": 3.22}}]}, "structures": {"about": "Positions in Å of the reacting groups and the atoms that hold them, with the vacuum along +z. The minima and saddles are r²SCAN+rVV10's. The slab is periodic in its plane, so two bonded atoms may be printed a cell apart.", "the path's start": "Si41 4.14 6.73 13.72; Si48 1.42 4.02 13.72; Si49 3.23 4.92 14.89; Si52 4.92 3.23 14.93; C80 1.97 6.17 20.29; Cl81 2.62 5.46 18.80; Cl82 0.22 5.92 20.35; Cl83 2.32 7.90 20.33; Cl84 2.72 5.39 21.69", "the path's end": "Si41 4.14 6.73 13.71; Si48 1.42 4.01 13.71; Si49 3.22 4.93 14.92; Si52 4.93 3.22 14.93; C80 1.86 6.11 19.76; Cl81 2.72 5.43 16.85; Cl82 0.20 5.73 19.72; Cl83 2.30 7.76 19.78; Cl84 2.89 5.02 20.58"}, "run_times": ["search for the step's paths with the learned potential PET-MAD and D3(BJ) (84 atoms): 719 s on 16 vCPUs (AMD EPYC).", "starts for a second search with the learned potential PET-MAD and D3(BJ) (84 atoms): 179 s on 8 vCPUs (AMD EPYC).", "searches for saddles and their ends with a learned potential, and not DFT (84 atoms): 34 s on one shared H100.", "single points on a second search's paths with the learned potential PET-MAD and D3(BJ) (84 atoms): 94 s on 4 vCPUs (AMD EPYC).", "search for the lowest product with the learned potential PET-MAD and D3(BJ) (84 atoms): 162 s on 16 vCPUs (AMD EPYC).", "first guesses at the step's saddles with the learned potential PET-MAD and D3(BJ) (84 atoms): 286 s on 16 vCPUs (AMD EPYC).", "relaxations with a learned potential, and not DFT (80 atoms): 10 s on one shared H100.", "checks of the proposed structures with the learned potential PET-MAD and D3(BJ) (84 atoms): 38 s on 8 vCPUs (AMD EPYC).", "single points of a molecule or a capped cluster in HSE06-D3(BJ), ωB97M-V, r²SCAN+rVV10, in a triple-zeta basis, in PySCF, 5 runs (4 to 18 atoms): 44 to 498 s each on 8 vCPUs (AMD EPYC, Intel Xeon)."]}